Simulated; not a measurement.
{"material": "amorphous Si₀.₈Al₀.₂O₁.₉ on monolayer WS₂", "family": "amorphous insulators on monolayer channels", "design": {"channel": "WS2", "host": "Si", "guest": "Al", "share": 0.2, "nitrogen": 0}, "what": "one periodic stack of amorphous Si₀.₈Al₀.₂O₁.₉ and monolayer WS₂, with two interfaces", "formula": "Al8W12H8O80S24Si32", "method": "A stack is periodic, with one perfect trigonal prismatic sheet of 12 formula units between the two faces of a film of the insulator. The film was melted and quenched alone by the learned potential PET-MAD, with every mass set to 25 u, and four hydrogens on each face, which extra anions balance (two H₂O in an oxide). Restraints kept it within 21 Å, the anions apart, and each hydrogen on an anion near its face. That potential, with D3's dispersion, laid the sheet on the film and set the stack's height. Then r²SCAN+rVV10 relaxed its atoms for up to about eight steps at Γ, and r²SCAN at one other k-point lined up the sheet and the film's middle by the potentials at their atoms. The insulator's edges are medians over 6 cells of the glass alone, which PET-MAD quenched and r²SCAN relaxed. They are from PBE0 with 1/ε∞ of exact exchange, in one snapshot of PET-MAD's zero-point and 300 K vibrations. The sheet is cut from the 2H crystal, as r²SCAN+rVV10 relaxes that. Its edges are the free sheet's in HSE06, each moved as spin–orbit coupling moves r²SCAN's. The code is our DFT code, but for the crystal, the spin–orbit shifts and the glass's ε∞, which are VASP's.", "check_against_measurements": {"summary": "This method failed its check, against 20 barriers for holes by photoemission on MoS₂ and WS₂ of one or more layers. A change of insulator was 1.31 eV off (root mean square), where 0.5 was allowed and predicting no change gives 1.28. The values were 1.0 eV off, and the worst, one each of TiO₂ and ZnO, 2.5 eV. Three changes of channel on silica were 0.95 eV off, against 0.57. Six conduction edges by internal photoemission were from 0.4 eV too low to 1.4 eV too high. These figures are from before hydrogen was tethered to the anions in the melt. The channel's gap, which the barrier for electrons subtracts, is unchecked, as are the density, the permittivity and the bonds.", "properties": {}}, "caveats": ["The barriers rest on the dipoles of the film's faces, which the potential and the assumed amount of hydrogen set, and the standard errors leave that out. The potential feels no long-range field, and nothing keeps a film unpolarised. So a stack's barriers are for the film's middle, between faces whose own can differ by 2 eV. An insulator that is grown on a sheet may meet it quite differently, and its screening of the sheet's gap isn't included.", "A stack has a gap if r²SCAN gives it over 0.3 eV at its one k-point. The others are averaged in, and the mean is unsound if they are the majority.", "By our own rule, a cell is partly crystallised if its cations' strongest Bragg peak is over half a perfect crystal's. Glassy ones have 0.15 to 0.4 of it, and some lie between.", "The hybrid's gaps of these glasses can miss those of real films by about 2 eV either way. Silica's is 9.9 eV against a measured 8.9 (Afanas'ev and Stesmans, 2000).", "The quick quench leaves defects in some films, such as molecules of water, or silicon with under four anions."], "against_photoemission": "This very pair wasn't compared. In the check's SiO₂ on monolayer WS₂, the barrier for holes is 0.97 eV above one group's measured value. In the check's SiO₂ on multilayer WS₂, the insulator's conduction edge over the channel's valence edge is 0.59 eV above one group's measured value, and the barrier for holes is 0.85 eV above one group's measured value. This design may miss by another amount.", "this_stack": {"electron_barrier_ev": 2.082, "hole_barrier_ev": 4.806, "r2scan_gap_at_one_k_point_ev": 2.489}, "mean_of_all_stacks": {"electron_barrier_ev": 2.526, "hole_barrier_ev": 4.361, "percent_with_a_gap": 93.75}, "partly_crystallised": false, "strongest_bragg_peak_of_the_cations": 0.203, "closest_pair_across_without_hydrogen": {"atoms": "S–O", "angstrom": 2.98}, "hydrogens_on_no_anion": 0, "oxygens_with_two_or_more_hydrogens": 0, "silicons_with_under_four_anions": 0, "quench_ps": 13.8, "structure_from_learned_potential": {"lattice_angstrom": [[10.97, 0.0, 0.0], [-5.485, 9.5, 0.0], [0.0, 0.0, 26.845]], "sites_fractional": [["W", 0.1623, 0.6582, 0.0578], ["S", 0.8302, 0.3238, 0.9997], ["S", 0.8294, 0.3242, 0.1162], ["W", 0.3287, 0.9899, 0.0571], ["S", 0.996, 0.6562, 0.9991], ["S", 0.9959, 0.6579, 0.1157], ["W", 0.1622, 0.1563, 0.0574], ["S", 0.8285, 0.8234, 0.9989], ["S", 0.8298, 0.8242, 0.1155], ["W", 0.331, 0.4905, 0.0585], ["S", 0.9962, 0.1579, 0.9993], ["S", 0.9955, 0.1558, 0.1155], ["W", 0.4956, 0.8234, 0.0576], ["S", 0.1644, 0.4908, 0.0017], ["S", 0.1629, 0.4913, 0.1159], ["W", 0.496, 0.3237, 0.0577], ["S", 0.1627, 0.9906, 0.9988], ["S", 0.1618, 0.9891, 0.1149], ["W", 0.6627, 0.6572, 0.0577], ["S", 0.3291, 0.3241, 0.9997], ["S", 0.3291, 0.3226, 0.1158], ["W", 0.829, 0.9899, 0.0573], ["S", 0.4953, 0.6564, 0.9997], ["S", 0.4965, 0.6582, 0.1162], ["W", 0.6627, 0.1575, 0.0579], ["S", 0.3292, 0.8231, 0.9992], ["S", 0.3287, 0.8242, 0.1154], ["W", 0.8291, 0.4904, 0.0578], ["S", 0.4961, 0.1571, 0.9995], ["S", 0.4944, 0.1561, 0.1157], ["W", 0.9952, 0.8231, 0.0569], ["S", 0.6626, 0.4904, 0.9994], ["S", 0.6624, 0.4906, 0.1159], ["W", 0.9951, 0.3227, 0.0582], ["S", 0.6619, 0.9904, 0.9994], ["S", 0.6624, 0.9903, 0.1157], ["O", 0.7229, 0.5449, 0.4103], ["O", 0.0671, 0.4304, 0.8949], ["O", 0.96, 0.5277, 0.2771], ["O", 0.1755, 0.1276, 0.6841], ["O", 0.3738, 0.7794, 0.6893], ["O", 0.7343, 0.2268, 0.6408], ["O", 0.0698, 0.0577, 0.7799], ["O", 0.6056, 0.3441, 0.6], ["O", 0.7137, 0.7498, 0.7324], ["Si", 0.4613, 0.8701, 0.7371], ["Al", 0.5883, 0.2244, 0.3038], ["O", 0.3873, 0.9718, 0.3949], ["Si", 0.7808, 0.8676, 0.5055], ["O", 0.3426, 0.9436, 0.4937], ["Si", 0.1759, 0.1769, 0.4224], ["O", 0.096, 0.6408, 0.4848], ["O", 0.5723, 0.5649, 0.5934], ["O", 0.1954, 0.706, 0.3922], ["Si", 0.1904, 0.227, 0.2482], ["Al", 0.9567, 0.6315, 0.6342], ["O", 0.4641, 0.1163, 0.6564], ["Si", 0.1944, 0.4091, 0.4908], ["O", 0.4513, 0.2257, 0.3348], ["O", 0.0472, 0.8089, 0.5362], ["O", 0.8057, 0.2254, 0.4286], ["Si", 0.1902, 0.1827, 0.6271], ["O", 0.3553, 0.296, 0.6134], ["O", 0.5699, 0.5198, 0.488], ["Si", 0.3908, 0.3309, 0.3327], ["Si", 0.0602, 0.3963, 0.742], ["O", 0.7986, 0.7652, 0.4678], ["O", 0.7114, 0.9848, 0.3899], ["Si", 0.1541, 0.4243, 0.8473], ["O", 0.5825, 0.6797, 0.8199], ["O", 0.6379, 0.5039, 0.7749], ["Al", 0.5067, 0.5821, 0.5331], ["Al", 0.0197, 0.8744, 0.8191], ["O", 0.501, 0.1755, 0.467], ["Si", 0.5172, 0.4129, 0.6223], ["O", 0.8989, 0.3187, 0.7217], ["O", 0.1554, 0.5414, 0.7145], ["O", 0.7781, 0.5924, 0.318], ["O", 0.0638, 0.1406, 0.2867], ["Si", 0.2217, 0.657, 0.6696], ["O", 0.4196, 0.2409, 0.7415], ["O", 0.6011, 0.8589, 0.3032], ["Al", 0.72, 0.7583, 0.6009], ["O", 0.2338, 0.5748, 0.6215], ["O", 0.6318, 0.768, 0.5368], ["O", 0.1415, 0.8288, 0.8051], ["O", 0.2078, 0.2774, 0.4701], ["O", 0.4887, 0.7986, 0.8824], ["Si", 0.8019, 0.4683, 0.2966], ["O", 0.9626, 0.4852, 0.406], ["Si", 0.6734, 0.5913, 0.3609], ["O", 0.2241, 0.1164, 0.2195], ["Si", 0.74, 0.062, 0.4431], ["Si", 0.1129, 0.5824, 0.4322], ["Si", 0.702, 0.6778, 0.7844], ["Si", 0.4707, 0.1379, 0.7163], ["O", 0.0681, 0.3755, 0.5281], ["O", 0.9079, 0.0348, 0.7034], ["Si", 0.5081, 0.0618, 0.5064], ["O", 0.9743, 0.5646, 0.5772], ["O", 0.3136, 0.5522, 0.8452], ["O", 0.3312, 0.3401, 0.2788], ["O", 0.3232, 0.4955, 0.5329], ["Si", 0.4933, 0.9044, 0.2783], ["O", 0.4613, 0.7713, 0.3875], ["O", 0.552, 0.4559, 0.6803], ["Al", 0.0472, 0.1914, 0.345], ["O", 0.6822, 0.847, 0.6413], ["O", 0.5501, 0.0984, 0.564], ["O", 0.3481, 0.8286, 0.3116], ["Si", 0.0052, 0.8857, 0.5778], ["Si", 0.9872, 0.6395, 0.5253], ["O", 0.1139, 0.2707, 0.6152], ["Si", 0.3565, 0.0392, 0.4435], ["O", 0.2504, 0.2749, 0.3704], ["O", 0.7591, 0.3394, 0.343], ["Al", 0.7344, 0.8988, 0.7013], ["O", 0.8498, 0.7409, 0.8121], ["O", 0.8283, 0.0148, 0.4791], ["O", 0.1996, 0.4998, 0.4423], ["O", 0.9723, 0.2948, 0.3478], ["O", 0.4217, 0.998, 0.7468], ["Si", 0.0404, 0.1165, 0.8357], ["O", 0.5663, 0.0709, 0.2824], ["O", 0.8853, 0.1023, 0.8336], ["Si", 0.0612, 0.1223, 0.7242], ["Si", 0.3476, 0.8192, 0.372], ["O", 0.6259, 0.9545, 0.7285], ["O", 0.6443, 0.2885, 0.7219], ["Al", 0.1622, 0.4284, 0.5847], ["O", 0.8956, 0.7567, 0.6172], ["O", 0.1316, 0.0353, 0.5948], ["O", 0.5088, 0.4868, 0.3493], ["O", 0.4543, 0.846, 0.2218], ["O", 0.0381, 0.9925, 0.8676], ["O", 0.6055, 0.011, 0.4794], ["O", 0.0194, 0.1005, 0.4008], ["O", 0.1162, 0.287, 0.7354], ["O", 0.2315, 0.0697, 0.4332], ["O", 0.0577, 0.4214, 0.8011], ["O", 0.8404, 0.4962, 0.6726], ["O", 0.677, 0.3632, 0.2611], ["Si", 0.5649, 0.3923, 0.7326], ["O", 0.4129, 0.7729, 0.7865], ["Si", 0.4516, 0.702, 0.8324], ["O", 0.1597, 0.2774, 0.8472], ["Si", 0.6164, 0.8366, 0.3617], ["O", 0.831, 0.5626, 0.5005], ["Si", 0.7938, 0.3389, 0.6867], ["Si", 0.876, 0.3312, 0.3817], ["O", 0.1556, 0.3211, 0.21], ["O", 0.6915, 0.7445, 0.3679], ["O", 0.1224, 0.7236, 0.6593], ["O", 0.8755, 0.9065, 0.5567], ["Si", 0.5879, 0.1919, 0.6136], ["Si", 0.7274, 0.5925, 0.4671], ["H", 0.0357, 0.6105, 0.2922], ["H", 0.5263, 0.8958, 0.1971], ["H", 0.0596, 0.3004, 0.2096], ["H", 0.3096, 0.1565, 0.2004], ["H", 0.116, 0.4589, 0.9263], ["H", 0.5851, 0.8731, 0.8841], ["H", 0.8787, 0.1825, 0.8231], ["H", 0.2401, 0.8945, 0.8023]]}, "structure_after_r2scan": {"lattice_angstrom": [[10.97, 0.0, 0.0], [-5.485, 9.5, 0.0], [0.0, 0.0, 26.845]], "sites_fractional": [["W", 0.1133, 0.5834, 0.0534], ["S", 0.7806, 0.25, 0.9952], ["S", 0.7799, 0.2503, 0.1122], ["W", 0.2802, 0.9168, 0.0533], ["S", 0.947, 0.5833, 0.9948], ["S", 0.9469, 0.5836, 0.1119], ["W", 0.1136, 0.0832, 0.0533], ["S", 0.78, 0.75, 0.9949], ["S", 0.7805, 0.7498, 0.1119], ["W", 0.2803, 0.4167, 0.0539], ["S", 0.9469, 0.0836, 0.995], ["S", 0.9474, 0.0828, 0.1122], ["W", 0.4462, 0.7494, 0.0536], ["S", 0.1128, 0.4152, 0.9958], ["S", 0.1134, 0.4178, 0.1119], ["W", 0.4473, 0.25, 0.053], ["S", 0.1135, 0.9167, 0.9947], ["S", 0.1135, 0.9165, 0.1117], ["W", 0.6135, 0.5835, 0.0535], ["S", 0.2801, 0.2505, 0.9948], ["S", 0.2814, 0.2496, 0.1114], ["W", 0.781, 0.9167, 0.0535], ["S", 0.4464, 0.5829, 0.9952], ["S", 0.447, 0.5833, 0.1123], ["W", 0.6135, 0.0839, 0.0536], ["S", 0.2802, 0.75, 0.9951], ["S", 0.2795, 0.7501, 0.1119], ["W", 0.7805, 0.4169, 0.0535], ["S", 0.4473, 0.0832, 0.9947], ["S", 0.4465, 0.0836, 0.1119], ["W", 0.9468, 0.75, 0.0533], ["S", 0.6142, 0.4173, 0.9948], ["S", 0.6134, 0.4165, 0.1118], ["W", 0.9466, 0.2494, 0.054], ["S", 0.6136, 0.9167, 0.9954], ["S", 0.6137, 0.9169, 0.1117], ["O", 0.7325, 0.5649, 0.4115], ["O", 0.1676, 0.5243, 0.8919], ["O", 0.967, 0.5421, 0.2775], ["O", 0.1943, 0.1506, 0.6855], ["O", 0.3877, 0.8023, 0.6925], ["O", 0.748, 0.25, 0.6421], ["O", 0.0912, 0.0824, 0.7817], ["O", 0.6202, 0.3672, 0.5998], ["O", 0.7219, 0.7747, 0.7321], ["Si", 0.483, 0.9011, 0.7378], ["Al", 0.594, 0.2405, 0.3041], ["O", 0.3981, 0.9915, 0.3972], ["Si", 0.7936, 0.8907, 0.5064], ["O", 0.3552, 0.9638, 0.4959], ["Si", 0.189, 0.1989, 0.4262], ["O", 0.103, 0.6575, 0.4862], ["O", 0.5879, 0.5884, 0.594], ["O", 0.2066, 0.7259, 0.3951], ["Si", 0.1937, 0.221, 0.2518], ["Al", 0.9715, 0.655, 0.6362], ["O", 0.4784, 0.1432, 0.6577], ["Si", 0.2061, 0.4304, 0.4937], ["O", 0.4611, 0.2428, 0.3378], ["O", 0.0622, 0.8314, 0.5375], ["O", 0.8143, 0.2442, 0.4289], ["Si", 0.2057, 0.2059, 0.6286], ["O", 0.3704, 0.3196, 0.6139], ["O", 0.5801, 0.5438, 0.4887], ["Si", 0.3988, 0.3465, 0.3346], ["Si", 0.0725, 0.4162, 0.744], ["O", 0.8092, 0.7886, 0.4677], ["O", 0.7226, 0.0018, 0.3915], ["Si", 0.1886, 0.4525, 0.8427], ["O", 0.6188, 0.7196, 0.8236], ["O", 0.655, 0.5329, 0.7752], ["Al", 0.5192, 0.6065, 0.5345], ["Al", 0.0457, 0.9013, 0.8199], ["O", 0.5131, 0.1958, 0.469], ["Si", 0.5326, 0.4362, 0.6228], ["O", 0.9128, 0.3394, 0.7224], ["O", 0.1681, 0.5646, 0.7183], ["O", 0.7879, 0.61, 0.3189], ["O", 0.073, 0.1432, 0.2932], ["Si", 0.2352, 0.6796, 0.6732], ["O", 0.4358, 0.2687, 0.7428], ["O", 0.6081, 0.8772, 0.3045], ["Al", 0.7355, 0.7815, 0.6016], ["O", 0.2458, 0.596, 0.6251], ["O", 0.6452, 0.7914, 0.5376], ["O", 0.1678, 0.8526, 0.8111], ["O", 0.2224, 0.2992, 0.474], ["O", 0.4482, 0.7542, 0.885], ["Si", 0.8092, 0.4847, 0.2969], ["O", 0.9724, 0.5034, 0.4066], ["Si", 0.6826, 0.6088, 0.3614], ["O", 0.2307, 0.1084, 0.2274], ["Si", 0.7509, 0.0819, 0.4442], ["Si", 0.1213, 0.5997, 0.4337], ["Si", 0.7256, 0.7085, 0.784], ["Si", 0.4857, 0.1645, 0.7177], ["O", 0.0805, 0.3966, 0.5313], ["O", 0.9273, 0.0558, 0.7047], ["Si", 0.5205, 0.0821, 0.5081], ["O", 0.9857, 0.5871, 0.5791], ["O", 0.3438, 0.551, 0.8194], ["O", 0.3315, 0.3469, 0.2814], ["O", 0.3358, 0.5204, 0.5352], ["Si", 0.4982, 0.9203, 0.2794], ["O", 0.4717, 0.7907, 0.3895], ["O", 0.5691, 0.4797, 0.6805], ["Al", 0.0576, 0.207, 0.3487], ["O", 0.7013, 0.8754, 0.6406], ["O", 0.5632, 0.1199, 0.5656], ["O", 0.3558, 0.8472, 0.3142], ["Si", 0.0201, 0.9083, 0.579], ["Si", 0.9976, 0.661, 0.527], ["O", 0.1287, 0.2933, 0.6176], ["Si", 0.3682, 0.0593, 0.4458], ["O", 0.2624, 0.2948, 0.3741], ["O", 0.7694, 0.3565, 0.3431], ["Al", 0.7515, 0.9263, 0.7008], ["O", 0.8789, 0.7693, 0.8066], ["O", 0.8413, 0.0392, 0.4811], ["O", 0.2072, 0.5166, 0.4444], ["O", 0.9839, 0.3118, 0.3492], ["O", 0.4403, 0.0258, 0.7482], ["Si", 0.0538, 0.1364, 0.8376], ["O", 0.5724, 0.087, 0.2832], ["O", 0.8985, 0.1195, 0.832], ["Si", 0.0799, 0.145, 0.7261], ["Si", 0.3577, 0.8387, 0.3742], ["O", 0.6454, 0.9889, 0.7248], ["O", 0.6595, 0.3136, 0.7233], ["Al", 0.176, 0.4512, 0.5876], ["O", 0.911, 0.7804, 0.6187], ["O", 0.1457, 0.059, 0.5956], ["O", 0.518, 0.5041, 0.3495], ["O", 0.4505, 0.855, 0.2245], ["O", 0.0527, 0.0124, 0.8688], ["O", 0.6162, 0.0299, 0.4805], ["O", 0.0312, 0.1233, 0.4059], ["O", 0.1319, 0.3098, 0.7359], ["O", 0.2426, 0.0896, 0.4365], ["O", 0.0653, 0.4324, 0.8037], ["O", 0.8545, 0.5188, 0.674], ["O", 0.6811, 0.3805, 0.2624], ["Si", 0.5812, 0.4193, 0.7337], ["O", 0.4497, 0.8125, 0.7888], ["Si", 0.4692, 0.712, 0.8281], ["O", 0.169, 0.2965, 0.8518], ["Si", 0.6255, 0.8547, 0.3627], ["O", 0.8407, 0.5877, 0.5027], ["Si", 0.808, 0.3615, 0.6881], ["Si", 0.8864, 0.3498, 0.3818], ["O", 0.1508, 0.2932, 0.2076], ["O", 0.6997, 0.7618, 0.3683], ["O", 0.1364, 0.7461, 0.6618], ["O", 0.8898, 0.9264, 0.557], ["Si", 0.6021, 0.2154, 0.6148], ["Si", 0.7378, 0.6156, 0.4679], ["H", 0.0377, 0.6386, 0.2829], ["H", 0.5178, 0.8879, 0.1977], ["H", 0.1297, 0.366, 0.2158], ["H", 0.2722, 0.1296, 0.1947], ["H", 0.2524, 0.6041, 0.9052], ["H", 0.5329, 0.835, 0.897], ["H", 0.893, 0.2029, 0.8256], ["H", 0.2641, 0.9046, 0.8212]]}, "definitions": "The barrier for holes is the channel's valence edge less the insulator's, and that for electrons is the insulator's conduction edge less the channel's. By our own rule, the glass's valence edge passes over one filled level for every 20 anions, which in oxides usually puts it 0.2 to 0.7 eV under the highest, and with nitrogen can put it further. Its conduction edge passes over up to as many empty levels that are spread over fewer than ten atoms.", "run_times": ["r²SCAN and HSE06 on the channel in our DFT code, 2 runs (3 to 12 atoms): 22 to 28 s each on 16 vCPUs (AMD EPYC, Intel Xeon).", "melt, quench and vibrations of the glass with PET-MAD, 6 runs (116 atoms): 2,184 to 2,346 s each on 4 vCPUs (AMD EPYC).", "r²SCAN relaxation of the glass in our DFT code, 6 runs (116 atoms): 107 to 225 s each on 16 vCPUs (AMD EPYC, Intel Xeon).", "levels of the glass in our DFT code, once with HSE06 and twice with dielectric-dependent PBE0, 6 runs (116 atoms): 189 to 423 s each on 16 vCPUs (AMD EPYC).", "melt and quench of the film with PET-MAD, 16 runs (128 atoms): 1,757 to 4,243 s each on 4 vCPUs (AMD EPYC).", "relaxation of the sheet on the film with PET-MAD and D3, 16 runs (164 atoms): 246 to 964 s each on 4 vCPUs (AMD EPYC, Intel Xeon).", "r²SCAN+rVV10 relaxation of the stack in our DFT code, 16 runs (164 atoms): 51 to 255 s each on 16 vCPUs (AMD EPYC, Intel Xeon)."]}